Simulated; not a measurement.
{"formula": "Ba2LaBiO6", "space_group": "C2/m", "property": "band gap under pressure", "method": {"name": "r²SCAN, from cells of slightly less and more volume with the shape and atoms relaxed, at 0 K", "program": "dft", "known_error": "In our tests of r²SCAN on nine mostly stiff crystals without moments, the gap's dE/d ln V was on average 1.0 eV from the measured one and its dE/dP 7 meV per GPa, though a soft crystal's error per GPa can be many times that."}, "notes": ["The slopes leave out spin–orbit coupling, which can change them.", "The remaining notes are on the crystal's structure and ground state.", "The gap in r²SCAN is typically 20 to 30% too narrow, by our tests."], "caution": "Some of these results are doubtful; see the notes after them.", "structure": {"cell": {"a": 10.717, "b": 6.204, "c": 6.27, "beta": 125.12}, "sites": [["Ba", "4i", 0.2475, 0, 0.7392], ["La", "2a", 0, 0, 0], ["Bi", "2d", 0, 0.5, 0.5], ["O", "4i", 0.2659, 0, 0.189], ["O", "8j", 0.0427, 0.2614, 0.3097]], "relaxed_in": "r²SCAN", "starting_structure": "a calculated one from the Materials Project"}, "values": {"gap_slope_with_pressure_meV_per_GPa": null, "gap_slope_with_log_volume_eV": null, "least_direct_gap_slope_with_log_volume_eV": -6.71, "hydrostatic_bulk_modulus_GPa": 114}, "ground_state": {"method": "r²SCAN", "program": "dft", "energy_above_hull_meV_per_atom": 0, "band_gap_eV": 2.63, "band_gap_with_spin_orbit_eV": 2.6, "magnetic_order": "none"}, "notes_on_the_results": {"notes": ["With 2% less and more volume (steps of 0.02 in ln V), and the shape and atoms relaxed, the pressure changes by +2.38 and −2.19 GPa, which is a bulk modulus of 114 GPa. Each 1% of volume changes a by 0.33%, b by 0.38% and c by 0.25%, and the angles too.", "The r²SCAN gap changes by +73 meV when squeezed and by −87 meV when stretched. Those make no single slope, as the top of the valence bands moves to another k-point when stretched. The squeezed side alone gives a dE/d ln V of −3.64 eV and the stretched side −4.33, and neither counts as a result.", "The least direct gap changes by +134 meV when squeezed and by −135 meV when stretched, so its dE/d ln V is −6.71 eV and its dE/dP is 58.8 meV per GPa."]}, "run_times": {"this_property": ["r²SCAN relaxation in a fixed cell, 7 runs (10 atoms, 6×6×6 k-mesh): from 13 s (4 steps) to 46 s (6 steps) on 16 vCPUs (AMD EPYC), summing to 2.7 min.", "r²SCAN single point with band energies, 3 runs (10 atoms, 60 k-points): from 10 s to 12 s (both of those: bands at 73 k-points) on 4 vCPUs (AMD EPYC), summing to 33 s.", "Together these used 46 vCPU-minutes."]}}